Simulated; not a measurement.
{"formula": "LaPdAgAu", "space_group": "R3m", "property": "optical response and colour of a metal", "method": {"name": "r²SCAN", "program": "dft", "known_error": "In our tests on 21 metals, its reflectance near 633 nm missed the measured one by 4 percentage points in the median, but by 19 to 28 in copper, TiN and AuAl₂, and in an earlier test by 38 in VN."}, "notes": ["The spectrum is that of independent particles, without local fields or spin–orbit coupling. The free electrons' damping isn't calculated, but taken as 0.1 eV. The transitions between bands are smeared by 0.1 eV, and their lifetimes, which would smooth peaks and dips, are left out.", "A reflectance is a flat surface's at normal incidence, and the colour is that of its mirror reflection in daylight. They and ε are means over polarisations. The film is free-standing and has that mean ε, and the sunlight is AM1.5G. The sphere is far smaller than the wavelength, and a value for a range is a mean over photon energy. The dip is the lowest clear local minimum from 390 to 750 nm, and its place is only rough.", "r²SCAN puts the filled d bands of Ag and Au too high, so any transitions from them begin too low, in a true metal by some tenths of an eV. r²SCAN misplaces the f levels of La, so the transitions from or to them are unreliable.", "The lowest plasmon is taken as the first energy at which ε₁ rises through zero with an ε₂ under 2, or under 5 if that zero is sharp. The strongest peak of energy loss can lie far higher. Over 8 eV ε₁ often grazes zero, so the plasmon can be many eV wide, and another zero could have counted. Its energy hasn't been tested against measurement."], "structure": {"cell": {"a": 4.651, "c": 14.287}, "sites": [["La", "3a", 0, 0, 0], ["Pd", "3a", 0, 0, 0.2126], ["Ag", "3a", 0, 0, 0.5114], ["Au", "3a", 0, 0, 0.7819]], "relaxed_in": "r²SCAN", "starting_structure": "a calculated one from the Alexandria database"}, "values": {"unscreened_plasma_energy_of_free_electrons_eV": 4.2, "least_unscreened_plasma_energy_over_polarisations_eV": 2.89, "polarisation_of_plasmon_and_onset": "across c", "lowest_plasmon_eV": 10.08, "interband_onset_eV": null, "reflectance_percent": {"450 nm": 47, "550 nm": 49, "633 nm": 52, "650 nm": 54}, "permittivity_at_633_nm": {"ε1": -2.8, "ε2": 11}, "dip_in_reflectance": {"wavelength_nm": 500, "reflectance_percent": 44}, "interband_ε2": {"0.5 eV": 48, "0.75 eV": 54, "1 eV": 34, "1.25 eV": 29, "1.5 eV": 17, "2 eV": 11, "3 eV": 9.4, "5 eV": 6.6}, "plasmonic_quality_−ε1/ε2_at_633_nm": 0.25, "colour_CIELAB": {"L*": 75, "a*": 3, "b*": 2, "C*": 3}, "sunlight_absorbed_by_an_opaque_piece_percent": 42, "daylight_through_a_10_nm_film_percent": 37, "width_of_hyperbolic_range_eV": 0.0, "absorption_of_a_small_sphere_in_water_um2_per_um3": {"400 to 700 nm": 21, "700 to 1350 nm": 5.6}, "mean_interband_ε2_from_800_to_2500_nm": 37}, "ground_state": {"method": "r²SCAN", "program": "dft", "energy_above_hull_meV_per_atom": 61, "magnetic_order": "none"}, "notes_on_the_results": {"notes": ["The free electrons' plasma energy is 4.20 eV (4.7 across c and 2.9 along c). The plasmon is given for light polarised across c, where the crystal conducts best. That polarisation's ε₁ first rises through zero at 4.25 eV, but with an ε₂ of 6.4 that is too damped to count as a plasmon. The lowest zero that is sharp, or has little loss, is the plasmon at 10.08 eV.", "Up to 8 eV, the mean ε₂ of the transitions between bands has a local peak of 61 at 0.6 eV. For light polarised across c, the ε₂ of the transitions between bands is already over 1 at 0.3 eV, the lowest energy that is looked at, so no onset is given. A clear window, in which it stays under 1 just above the plasmon, is looked for only where the plasmon lies under 5 eV.", "At 633 nm, by axis, ε is −6.0 + 11i across c and 3.7 + 11i along c. Depending on the polarisation, it reflects 58% across c and 40% along c, a contrast of 18 points.", "The absorption of a small sphere of it in water has no strong, clear peak between 0.5 and 5 eV, but rises to 78 μm² per μm³ by 5 eV. The sphere's plasmon needs ε₁ near −3.5 and a small ε₂.", "From 0.42 eV to 4.13 eV, ε₁ is negative for one polarisation and positive for another. But to count as hyperbolic it has to be larger in size than ε₂ in both, and no such range is 0.05 eV wide. Within that stretch it comes nearest at 2.04 eV, where ε is −4.7 + 11i across c and 4.6 + 11i along c."]}, "run_times": {"this_property": ["r²SCAN single point with independent-particle optics (4 atoms, 675 k-points, 77 bands, k·p interpolation between the k-points): 83 s on 4 vCPUs (Intel Xeon)."]}}